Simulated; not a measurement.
{"formula": "Ti2VPtC", "space_group": "P4/mmm", "property": "electric field gradients and quadrupole couplings", "method": {"name": "r²SCAN", "program": "dft", "known_error": "These runs use the DFT code's usual PAW data, as the ground state did."}, "notes": ["The gradients are for atoms at rest. Vzz is the tensor's principal value of largest size. A coupling is the size of eQVzz/h, for the isotope's tabulated quadrupole moment Q (Stone, IAEA, INDC(NDS)-0833, 2021).", "Spin–orbit coupling is left out, which can move the gradients at and beside Pt. In our tests it moved some heavy elements' by next to nothing, and Bi's in Bi₂Se₃ by over half.", "We haven't compared a gradient at Pt with measurement, so the known error doesn't cover it.", "The gradients are those of the magnetic state, whose order, uneven filling of the orbitals or slight distortion can give a site a gradient or an asymmetry that the structure's symmetry forbids. Where it makes a site's atoms differ, the largest is given. An NQR line leaves out the hyperfine field of that order, which would split it.", "The remaining notes are on the crystal's structure and ground state.", "r²SCAN can give a metal moments that are too large, or that the real one lacks, and can choose the wrong order."], "caution": "Some of these results are doubtful; see the notes after them.", "values": {"sites": {"Ti": {"Vzz_1e21_V_per_m2": -10.1, "asymmetry": 0.07, "isotope": "49Ti", "quadrupole_coupling_size_MHz": 60.2, "highest_NQR_line_MHz": 12.9}, "V": {"Vzz_1e21_V_per_m2": -11.4, "asymmetry": 0.0, "isotope": "51V", "quadrupole_coupling_size_MHz": 14.3, "highest_NQR_line_MHz": 3.06}, "Pt": {"Vzz_1e21_V_per_m2": 9.14, "asymmetry": 0.0, "Vzz_axis": "along c"}, "C": {"Vzz_1e21_V_per_m2": -0.78, "asymmetry": 0.0}}}, "structure": {"cell": {"a": 4.163, "c": 3.925}, "sites": [["Ti", "2e", 0, 0.5, 0.5], ["V", "1a", 0, 0, 0], ["Pt", "1c", 0.5, 0.5, 0], ["C", "1b", 0, 0, 0.5]], "relaxed_in": "r²SCAN", "starting_structure": "a calculated one from the Alexandria database"}, "ground_state": {"method": "r²SCAN", "program": "dft", "energy_above_hull_meV_per_atom": 70, "magnetic_order": "antiferromagnetic"}, "notes_on_the_results": {"notes": ["By Löwdin's projections in the DFT code, Pt's d orbitals hold 8.91 electrons, and dxy + dx²−y² − (dxz + dyz)/2 − dz² is +0.04, with z along the axis of Vzz. These counts move charge from anions to cations, so they compare only between sites with like neighbours, and to about 0.03 electron. A positive imbalance makes Vzz more positive, but uneven p orbitals, which aren't counted, often outweigh it.", "The gradient at Pt is what is left of large parts that cancel.", "At Ti, V and C, a coarser mesh of k-points may change the gradient by up to a quarter, or by 0.04 × 10²¹ V/m² where it is small."]}, "run_times": {"this_property": ["r²SCAN single point with electric field gradients (10 atoms, 14×14×14 k-mesh, spin-polarised): 54 s on 16 vCPUs (Intel Xeon).", "r²SCAN single point with electric field gradients on a coarser k-mesh as a check (10 atoms, 11×11×11 k-mesh, spin-polarised): 3.0 min on 4 vCPUs (Intel Xeon).", "r²SCAN single point (10 atoms, 9×9×9 k-mesh, spin-polarised): 18 s on 16 vCPUs (AMD EPYC).", "Together these used 31 vCPU-minutes."]}}